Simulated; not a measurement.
{"formula": "La3CuSi2", "space_group": "Pnma", "property": "relaxed structure and formation energy", "method": {"name": "r²SCAN", "program": "dft", "known_error": "On alloys and other crystals with few anions or none in our tests, it missed measured formation enthalpies by 0.05 eV per atom and volumes by 1.5% on average. Its competing phases and elements may have used any of our builds. Put on one zero, their energies agreed within 0.13 meV per atom in nine of ten, but about one magnetic run in fifty ended in another state."}, "notes": ["A learned potential took the relaxation's first steps, and DFT finished it. No distortion of lower symmetry was looked for, except any that an order of spins or orbitals brings, so the crystal may be unstable against one.", "The hull is built from a list of measured and predicted phases of these elements, in the same method. Most of those were relaxed by a learned potential and then loosely by DFT, which in a few left the potential's cell as it was.", "In our tests the cohesive energies of 22 transition metals missed by 0.4 eV per atom on average, and a compound carries its elements' errors in proportion.", "The states at the Fermi level are averaged over about 0.1 eV.", "A label such as La1 counts that element's sites, in the structure's order.", "The formation energy is relative to double hcp La, fcc Cu and diamond Si.", "r²SCAN can give a metal moments that are too large, or that the real one lacks, and can choose the wrong order."], "caution": "Some of these results are doubtful; see the notes after them.", "structure": {"cell": {"a": 12.052, "b": 4.322, "c": 12.142}, "sites": [["La", "4c", 0.0581, 0.25, 0.1241], ["La", "4c", 0.2028, 0.25, 0.8063], ["La", "4c", 0.377, 0.25, 0.0625], ["Cu", "4c", 0.1301, 0.25, 0.3699], ["Si", "4c", 0.3039, 0.25, 0.4906], ["Si", "4c", 0.4662, 0.25, 0.8215]], "relaxed_in": "r²SCAN", "before_relaxation": {"source": "a calculated one from the Alexandria database", "space_group": "Pnma", "cell": {"a": 12.153, "b": 4.317, "c": 11.723}, "sites": [["La", "4c", 0.0592, 0.25, 0.1147], ["La", "4c", 0.205, 0.25, 0.7934], ["La", "4c", 0.3795, 0.25, 0.0615], ["Cu", "4c", 0.1314, 0.25, 0.3608], ["Si", "4c", 0.2991, 0.25, 0.4872], ["Si", "4c", 0.4669, 0.25, 0.8137]]}}, "values": {"formation_energy_eV_per_atom": -0.643, "energy_above_hull_meV_per_atom": 6, "cohesive_energy_eV_per_atom": 4.81, "band_gap_eV": 0.0, "states_at_fermi_level_per_eV_per_atom": 0.48, "unenhanced_sommerfeld_coefficient_mJ_per_K2_per_mol_of_atoms": 1.13, "density_g_per_cm3": 5.63, "volume_Å3_per_atom": 26.35, "magnetic_order": "ferromagnetic", "kind_of_order_is_decided_in_this_method": false, "net_moment_μB_per_formula_unit": 1.84, "dimensions_of_bonding": 3, "is_polar": false, "nearest_neighbours_Å": {"Cu–Si": 2.52, "La–Cu": 3.05, "La–Si": 3.11}, "neighbours": {"La1": "1 Cu at 3.11 Å, 5 Si (2 at 3.17, 2 at 3.24 and 1 at 3.36 Å) and 5 La (2 at 3.91, 1 at 3.92 and 2 at 3.96 Å)", "La2": "2 Cu at 3.05 Å, 4 Si (2 at 3.11, 1 at 3.18 and 1 at 3.25 Å) and 5 La (1 at 3.75, 2 at 3.79 and 2 at 3.91 Å)", "La3": "5 Si (1 at 3.12, 2 at 3.19 and 2 at 3.20 Å), 3 Cu (1 at 3.16 and 2 at 3.18 Å) and 6 La at 3.75 to 3.97 Å", "Cu": "3 Si (2 at 2.52 and 1 at 2.56 Å) and 6 La at 3.05 to 3.18 Å", "Si1": "1 Cu at 2.56 Å and 7 La at 3.11 to 3.36 Å [1 more La at 4.02 Å]", "Si2": "2 Cu at 2.52 Å (118° apart) and 7 La at 3.12 to 3.25 Å"}, "lowest_mixture_of_other_formulas": [{"formula": "La11Cu4Si6", "space_group": "C2/m", "share_of_atoms": 0.538, "formation_energy_eV_per_atom": -0.586, "structure_is_by_analogy": true}, {"formula": "La4Si3", "space_group": "I-43d", "share_of_atoms": 0.269, "formation_energy_eV_per_atom": -0.762, "structure_is_by_analogy": true}, {"formula": "LaCuSi", "space_group": "P6_3/mmc", "share_of_atoms": 0.192, "formation_energy_eV_per_atom": -0.669, "structure_is_from": "the Materials Project"}], "energy_above_that_mixture_meV_per_atom": 6}, "notes_on_the_results": {"notes": ["Another structure of this formula, one from Alexandria in space group Pnma too, with much the same sites but 2% smaller in volume, lies 7 meV per atom above the crystal.", "The magnetic order is undecided, since the lowest states are too close to rank with confidence."]}, "run_times": {"relaxation_and_ground_state": ["The learned potential PET-MAD, first guess at the structure, which DFT may not use (24 atoms): 10 s on 4 vCPUs (Intel Xeon).", "r²SCAN single point (24 atoms, 20 k-points, spin-polarised): 42 s on 4 vCPUs (AMD EPYC).", "r²SCAN single point, 22 runs: from 13 s (24 atoms, 84 k-points, light settings) to 2.4 min (48 atoms, 54 k-points, spin-polarised, light settings) on 16 vCPUs (AMD EPYC), summing to 29 min.", "r²SCAN relaxation, 3 runs (24 atoms, 81 k-points, spin-polarised): from 83 s (6 steps) to 3.1 min (9 steps) on 16 vCPUs (AMD EPYC), summing to 7.3 min.", "r²SCAN single point with band energies (24 atoms, 144 k-points, bands at 74 k-points, spin-polarised): 1.9 min on 16 vCPUs (AMD EPYC).", "Together these used 10 vCPU-hours."]}}